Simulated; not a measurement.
{"material": "amorphous ZrO₂", "defect": "Yb in place of Zr", "method": "These results are calculated by density functional theory, in the hybrid HSE06 unless a key names another functional. The film is modelled by 6 periodic cells, with no surface, which were chosen from 12 for a low energy and a wide gap. First the learned potential PET-MAD-S 1.6 quenched them from the melt at about 70 K/ps, with springs to keep hot anions from pairing. r²SCAN then aged each by keeping whichever of over 100 local disturbances lowered it, and r²SCAN+rVV10 relaxed it to zero stress. Plain r²SCAN then relaxed its atoms once more. Each site is a random Zr atom of a cell. The film only relaxes about the defect, and isn't melted or annealed with it, so an impurity that was there during growth may be bonded otherwise. Our plane-wave PAW DFT code relaxed each charge at fixed volume and spin, first in r²SCAN (500 eV) from distorted starts and from the neighbouring charges' structures, and then in HSE06 (450 eV) from the best of those, at Γ. Spin–orbit coupling and zero-point motion are left out. Charged cells have Kumagai and Oba's correction, and vertical levels that of Gake et al., both in our own code, with the film's dielectric constants from perturbation theory in r²SCAN, at Γ in one to three of its cells.", "known_error": "In our tests, mostly on vacancies, H and main-group guests in oxides and nitrides, a site's thermodynamic level in HSE06 moved by 0.05 eV in VASP at the same structures (root mean square), by 0.2 in a cell four times as large, and by 0.2 with 60% more starts, which moved a mean of six sites by 0.1. Most hardly moved, and a few by 1 eV or more. Those starts moved HSE06's vertical levels by 0.4 eV, and formation energies in both HSE06 and r²SCAN by 0.2, apart from two sites in Si₃N₄. Where we compared them, HSE06's gaps of such cells lay from about 1.5 eV under measured ones (SiO₂ and AlN) to about 1 over (Nb₂O₅), so whether a level near an edge is in a real film's gap isn't settled.", "check_against_measurements": "In HSE06, eleven vertical levels in amorphous oxides were 0.9 eV from measured absorption, photoemission and detrapping energies (root mean square), which misses our bar of 0.6, though an absorption also has the attraction that these leave out. The error in a change was 1.2 eV, against 2.1 for predicting none. HSE06's thermodynamic levels in two silicate glasses failed against redox potentials in melts: under 80% of pairs were in order, and changes were worse than predicting none. A melt compensates each charge and these cells don't, and the errors follow the defect's charge, by about 1 eV for each unit.", "warnings": ["Where a relaxed state has an unpaired hole on the film's anions, its spin was only tried parallel to the 4f shell's."], "definitions": "A level is the Fermi level at which two relaxed charges are equal in energy, whatever barrier lies between them. A vertical level keeps the atoms of its first charge, and has no attraction between electron and hole. Each method's edges are its own highest filled and lowest empty levels of the same cell with nothing added. They can be tail states, and they and the film's own traps can lie on the miscoordinated atoms that a fast quench leaves. U is the level at which a charge gains an electron less that at which it loses one. It is given only at sites where every carrier is on or beside the defect, and the spin on the Yb changes in both steps with no bond between anions made or broken, so its mean needn't be the difference of the mean levels. A carrier counts as spread if under about half of it lies in a sphere of 15 atoms' volume. So small a cell can't hold a shallow, hydrogen-like state. A state with no unpaired electron is spin-restricted. Each method has its own state of each charge, which is the lowest that it found, except that one with a spread carrier has to be 0.7 eV lower to count, and one with a carrier trapped elsewhere 0.5 eV. Charges that weren't tried can be lower, as the film itself can trap further carriers. A bond is any contact within 0.45 Å of the covalent radii's sum that no third atom bridges at over 80°. Formation energies have the Fermi level at the method's own valence edge, and exchange atoms with fcc Yb and ω-Zr. They leave out what the glass itself gained, where undoing the defect shows a gain. If the Yb held all the change, its formal valence would be the charge plus 4. An atom's spin or share is that in its Voronoi cell.", "charges_tried": ["0", "−1", "−2"], "site": "5 of 6", "place_angstrom": [1.42, 8.63, 6.53], "bonds_of_the_Zr_that_was_there_in_r2scan": "O at 1.98, O at 2.10, O at 2.16, O at 2.17, O at 2.21, O at 2.24, O at 2.43 Å", "the_host_cells_atoms_by_number_of_bonds_in_r2scan": {"O": {"2": 2, "3": 42, "4": 27, "5": 1}, "Zr": {"5": 1, "6": 13, "7": 16, "8": 6}}, "structure_before_relaxing_made_from_the_r2scan_host": {"lattice_angstrom": [[11.204, 0.225, 0.148], [0.222, 10.818, -0.21], [0.147, -0.21, 11.094]], "positions_angstrom": {"O1": [10.89, 10.2, 6.5], "O2": [0.36, 4.47, 8.98], "O3": [2.7, 1.7, 4.26], "O4": [1.97, 10.28, 7.81], "O5": [10.08, 2.82, 10.54], "O6": [5.48, 2.83, 4.78], "O7": [5.04, 0.45, 3.21], "O8": [6.17, 8.89, 4.09], "O9": [1.92, 9.09, 10.5], "O10": [4.14, 3.15, 9.76], "O11": [0.84, 1.11, 2.37], "O12": [7.77, 1.85, 2.73], "O13": [2.63, 1.55, 0.39], "O14": [1.19, 3.8, 0.32], "O15": [4.67, 7.08, 9.78], "O16": [3.24, 2.9, 6.46], "O17": [1.28, 7.68, 4.29], "O18": [2.52, 5.21, 7.84], "O19": [7.47, 0.06, 6.06], "O20": [2.7, 5.44, 1.47], "O21": [10.28, 1.81, 4.56], "O22": [6.87, 7.38, 0.7], "O23": [0.3, 4.13, 6.04], "O24": [10.19, 2.56, 7.76], "O25": [10.8, 9.93, 1.43], "O26": [4.38, 7.54, 1.71], "O27": [7.12, 6.85, 3.22], "O28": [11.03, 7.25, 10.78], "O29": [4.79, 0.23, 5.97], "O30": [9.69, 4.94, 4.52], "O31": [9.7, 10.87, 9.05], "O32": [9.7, 5.46, 0.85], "O33": [10.07, 2.91, 2.05], "O34": [9.14, 7.84, 1.9], "O35": [2.51, 10.11, 5.38], "O36": [2.15, 5.13, 4.26], "O37": [9.0, 8.88, 10.55], "O38": [9.23, 0.97, 0.76], "O39": [6.36, 2.26, 7.9], "O40": [8.51, 8.19, 6.68], "O41": [6.8, 10.05, 9.03], "O42": [8.43, 10.26, 3.4], "O43": [9.81, 7.74, 4.38], "O44": [4.18, 0.34, 8.48], "O45": [7.2, 5.64, 5.64], "O46": [0.42, 6.78, 6.59], "O47": [3.89, 7.79, 4.62], "O48": [4.35, 9.53, 10.66], "O49": [1.83, 1.82, 8.64], "O50": [10.95, 10.18, 3.94], "O51": [1.6, 7.66, 1.62], "O52": [2.91, 10.03, 2.82], "O53": [8.48, 4.42, 7.31], "O54": [7.82, 2.66, 5.45], "O55": [4.72, 5.53, 3.45], "O56": [4.66, 5.13, 5.95], "O57": [5.74, 7.42, 6.9], "O58": [7.32, 7.23, 9.29], "O59": [0.99, 1.46, 6.32], "O60": [2.79, 7.69, 7.61], "O61": [0.53, 0.34, 10.2], "O62": [7.14, 1.96, 10.75], "O63": [0.31, 8.46, 8.47], "O64": [6.81, 9.99, 0.74], "O65": [9.6, 6.25, 8.82], "O66": [7.54, 4.67, 2.09], "O67": [2.15, 6.25, 10.26], "O68": [5.98, 4.94, 8.21], "O69": [3.77, 3.03, 2.38], "O70": [11.19, 6.23, 2.79], "O71": [7.97, 4.44, 10.28], "O72": [5.27, 4.54, 0.44], "Zr73": [6.42, 3.89, 6.37], "Zr74": [3.07, 7.94, 0.08], "Zr75": [6.74, 1.24, 4.27], "Zr76": [5.82, 5.89, 1.76], "Zr77": [6.13, 8.51, 10.31], "Zr78": [9.62, 4.12, 9.04], "Zr79": [8.42, 3.24, 0.89], "Zr80": [3.2, 1.03, 2.34], "Zr81": [0.26, 2.06, 0.53], "Zr82": [7.96, 0.06, 10.62], "Zr83": [11.11, 0.8, 8.26], "Zr84": [11.08, 8.49, 2.81], "Zr85": [0.84, 6.49, 8.65], "Zr86": [8.92, 6.85, 10.73], "Zr87": [10.99, 9.47, 10.43], "Zr88": [6.07, 3.49, 9.68], "Zr89": [9.68, 0.8, 2.75], "Zr90": [4.27, 6.28, 7.85], "Zr91": [3.67, 3.69, 4.51], "Zr92": [6.09, 0.3, 7.6], "Zr93": [0.67, 5.75, 0.69], "Zr94": [7.34, 8.83, 2.36], "Zr95": [0.93, 0.61, 4.47], "Zr96": [1.55, 3.49, 7.53], "Zr97": [9.26, 9.5, 5.44], "Zr98": [7.84, 6.55, 7.5], "Zr99": [3.29, 3.73, 0.51], "Zr100": [2.96, 0.88, 6.88], "Zr101": [2.69, -0.08, 9.9], "Zr102": [9.7, 3.31, 5.79], "Zr103": [9.01, 5.92, 2.86], "Zr104": [5.75, 6.85, 4.9], "Zr105": [2.85, 6.77, 3.14], "Zr106": [4.32, 9.78, 4.24], "Zr107": [0.25, 5.83, 4.84], "Yb108": [1.42, 8.63, 6.53]}}, "gap_in_hse06_ev": 5.26, "gap_in_r2scan_ev": 4.09, "levels": [{"charges": "0/−1", "above_valence_edge_in_hse06_ev": 1.21, "below_conduction_edge_in_hse06_ev": 4.05, "above_valence_edge_in_r2scan_ev": 0.55, "notes_on_hse06": ["Here the spin changes on the atoms beside the Yb, and hardly on the Yb itself."]}, {"charges": "−1/−2", "above_valence_edge_in_hse06_ev": 4.9, "below_conduction_edge_in_hse06_ev": 0.36, "above_valence_edge_in_r2scan_ev": 3.36}], "vertical_levels": [{"from_charge": "0", "to_charge": "−1", "above_valence_edge_in_hse06_ev": 2.67, "below_conduction_edge_in_hse06_ev": 2.59}, {"from_charge": "−1", "to_charge": "0", "above_valence_edge_in_hse06_ev": 0.05, "below_conduction_edge_in_hse06_ev": 5.21}, {"from_charge": "−1", "to_charge": "−2", "above_valence_edge_in_hse06_ev": 5.75, "below_conduction_edge_in_hse06_ev": -0.49, "notes_on_hse06": ["Here it lies within the conduction band."]}, {"from_charge": "−2", "to_charge": "−1", "above_valence_edge_in_hse06_ev": 3.94, "below_conduction_edge_in_hse06_ev": 1.32}], "states_in_hse06": [{"charge": "0", "unpaired_electrons": 2, "carriers": "on or beside the defect", "lowest_of_the_charges_tried_at_fermi_levels": "below 1.21 eV", "formation_energy_in_r2scan_ev": 2.98, "bonds_of_the_added_Yb": "O at 2.15, O at 2.21, O at 2.22, O at 2.27, O at 2.34, O at 2.36, O at 2.42 Å", "atoms_with_most_spin": [{"atom": "Yb108", "spin": 0.98}, {"atom": "O63", "spin": 0.83, "from_the_added_atom_angstrom": 2.4, "bonds": "Zr at 2.18, Zr at 2.20, Yb at 2.42 Å"}, {"atom": "O9", "spin": 0.11, "from_the_added_atom_angstrom": 4.0, "bonds": "Zr at 2.03, Zr at 2.13, Zr at 2.13 Å"}], "unpaired_electrons_tried_in_either_method": [2], "starts": {"HSE06": 3, "r²SCAN": 10}, "largest_force_ev_per_angstrom": 0.025, "relaxed_positions_of_atoms_that_moved_over_0.15_angstrom": {"O3": [2.65, 1.81, 4.13], "O9": [1.86, 8.98, 10.28], "O35": [2.57, 10.23, 5.29], "O60": [2.71, 7.55, 7.77], "Zr85": [1.01, 6.46, 8.61], "Zr87": [10.96, 9.54, 10.58], "Yb108": [1.49, 8.61, 6.36]}}, {"charge": "−1", "unpaired_electrons": 1, "carriers": "on or beside the defect", "lowest_of_the_charges_tried_at_fermi_levels": "above 1.21 eV and below 4.90 eV", "formation_energy_in_r2scan_ev": 3.53, "correction_included_in_hse06_ev": 0.02, "bonds_of_the_added_Yb": "O at 2.15, O at 2.21, O at 2.24, O at 2.26, O at 2.32, O at 2.37, O at 2.43 Å", "atoms_with_most_spin": [{"atom": "Yb108", "spin": 0.99}], "unpaired_electrons_tried_in_either_method": [1], "starts": {"HSE06": 2, "r²SCAN": 10}, "largest_force_ev_per_angstrom": 0.013, "relaxed_positions_of_atoms_that_moved_over_0.15_angstrom": {"O3": [2.63, 1.8, 4.16], "O18": [2.61, 5.1, 7.89], "O60": [2.74, 7.58, 7.77]}}, {"charge": "−2", "unpaired_electrons": 0, "carriers": "on or beside the defect", "lowest_of_the_charges_tried_at_fermi_levels": "above 4.90 eV", "formation_energy_in_r2scan_ev": 6.88, "correction_included_in_hse06_ev": 0.23, "bonds_of_the_added_Yb": "O at 2.28, O at 2.30, O at 2.32, O at 2.34, O at 2.45, O at 2.46, O at 2.48 Å", "unpaired_electrons_tried_in_either_method": [0], "starts": {"HSE06": 1, "r²SCAN": 9}, "largest_force_ev_per_angstrom": 0.029, "relaxed_positions_of_atoms_that_moved_over_0.15_angstrom": {"O1": [10.69, 10.35, 6.54], "O3": [2.59, 1.86, 4.11], "O17": [1.29, 7.58, 4.15], "O18": [2.62, 5.08, 7.86], "O23": [0.35, 4.0, 5.88], "O35": [2.6, 10.29, 5.3], "O46": [0.4, 6.56, 6.61], "O60": [2.75, 7.58, 7.9], "Zr85": [0.98, 6.58, 8.59], "Yb108": [1.43, 8.62, 6.37]}}]}